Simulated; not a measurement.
{"formula": "RhGeRuO6", "space_group": "P4_2nm", "property": "relaxed structure and formation energy", "method": {"name": "r²SCAN", "program": "dft", "known_error": "On oxides and halides in our tests, it missed measured formation enthalpies by 0.07 eV per atom and volumes by 1% on average. Its competing phases and elements may have used any of our builds. Put on one zero, their energies agreed within 0.13 meV per atom in nine of ten, but about one magnetic run in fifty ended in another state."}, "notes": ["A learned potential took the relaxation's first steps, and DFT finished it. No distortion of lower symmetry was looked for, except any that an order of spins or orbitals brings, so the crystal may be unstable against one.", "The hull is built from a list of measured and predicted phases of these elements, in the same method. Most of those were relaxed by a learned potential and then loosely by DFT, which in a few left the potential's cell as it was.", "In our tests the cohesive energies of 22 transition metals missed by 0.4 eV per atom on average, and a compound carries its elements' errors in proportion.", "A label such as O1 counts that element's sites, in the structure's order.", "Our list of phases has no other structure of this formula, so none was compared.", "Without a U, r²SCAN can turn an insulating oxide or halide with moments into a metal.", "The calculation leaves out spin–orbit coupling, which is strong on Ru, and can change or remove the moments, and with them the order and any gap.", "r²SCAN can give a metal moments that are too large, or that the real one lacks, and can choose the wrong order."], "caution": "Some of these results are doubtful; see the notes after them.", "values": {"formation_energy_eV_per_atom": -1.295, "energy_above_hull_meV_per_atom": 47, "cohesive_energy_eV_per_atom": 4.92, "band_gap_eV": 0.0, "states_at_fermi_level_per_eV_per_atom": 0.18, "unenhanced_sommerfeld_coefficient_mJ_per_K2_per_mol_of_atoms": 0.43, "density_g_per_cm3": 6.81, "volume_Å3_per_atom": 10.09, "magnetic_order": "ferromagnetic", "kind_of_order_is_decided_in_this_method": true, "net_moment_μB_per_formula_unit": 1.0, "dimensions_of_bonding": 3, "is_polar": true, "nearest_neighbours_Å": {"Ge–O": 1.89, "Ru–O": 1.94, "Rh–O": 1.96}, "neighbours": {"Rh": "6 O (2 at 1.96 and 4 at 1.99 Å) [RhO₆ octahedron, angles 76 to 103°]", "Ge": "6 O (2 at 1.89 and 4 at 1.91 Å) [GeO₆ octahedron, angles 78 to 101°]", "Ru": "6 O (2 at 1.94, 2 at 1.95 and 2 at 1.98 Å) [RuO₆ octahedron, angles 76 to 102°]", "O1": "1 Ge at 1.91 Å, 1 Ru at 1.95 Å and 1 Rh at 1.96 Å", "O2": "1 Ge at 1.91 Å, 1 Ru at 1.94 Å and 1 Rh at 1.99 Å", "O3": "1 Ge at 1.89 Å, 1 Ru at 1.98 Å and 1 Rh at 1.99 Å"}, "shortest_distances_of_other_pairs_Å": {"Ge–Ru": 3.02, "Rh–Ge": 3.03, "Rh–Ru": 3.07}, "lowest_mixture_of_other_formulas": [{"formula": "RhRuO4", "space_group": "Cmmm", "share_of_atoms": 0.667, "formation_energy_eV_per_atom": -1.105, "structure_is_from": "OQMD"}, {"formula": "GeO2", "space_group": "P4_2/mnm", "share_of_atoms": 0.333, "formation_energy_eV_per_atom": -1.818, "structure_is_from": "the Materials Project"}], "energy_above_that_mixture_meV_per_atom": 47}, "structure": {"cell": {"a": 4.465, "c": 9.11}, "sites": [["Rh", "2a", 0, 0, 0], ["Ge", "2a", 0, 0, 0.3324], ["Ru", "2a", 0, 0, 0.6634], ["O", "4c", 0.1899, 0.1899, 0.495], ["O", "4c", 0.1938, 0.1938, 0.1719], ["O", "4c", 0.2003, 0.2003, 0.8313]], "relaxed_in": "r²SCAN", "before_relaxation": {"source": "a calculated one from the Alexandria database", "space_group": "P4_2nm", "cell": {"a": 4.525, "c": 9.244}, "sites": [["Rh", "2a", 0, 0, 0], ["Ge", "2a", 0, 0, 0.3324], ["Ru", "2a", 0, 0, 0.663], ["O", "4c", 0.1893, 0.1893, 0.4956], ["O", "4c", 0.195, 0.195, 0.1705], ["O", "4c", 0.1997, 0.1997, 0.8303]]}}, "notes_on_the_results": {"notes": ["The states at the Fermi level are averaged over about 0.1 eV. Its bands overlap so little that this average may be what gives it most of them, so they and the Sommerfeld coefficient are only rough.", "Through its 6 O, Rh shares edges with 1 Ge and 1 Ru, and corners with 4 Ge and 4 Ru. Through its 6 O, Ge shares edges with 1 Rh and 1 Ru, and corners with 4 Rh and 4 Ru. Through its 6 O, Ru shares edges with 1 Rh and 1 Ge, and corners with 4 Rh and 4 Ge.", "The formation energy is relative to fcc Rh, diamond Ge, hcp Ru and O₂ molecules.", "It has no gap, as the valence and conduction bands overlap, by at least 0.13 eV."]}, "run_times": {"relaxation_and_ground_state": ["The learned potential PET-MAD, first guess at the structure, which DFT may not use (18 atoms): 14 s on 4 vCPUs (AMD EPYC).", "r²SCAN single point, 8 runs (18 atoms): from 7 s (100 k-points, light settings) to 38 s (100 k-points, spin-polarised, light settings) on 4 vCPUs (AMD EPYC), summing to 3.0 min.", "r²SCAN single point, 13 runs (spin-polarised): from 9 s (36 atoms, 75 k-points, light settings) to 50 s (36 atoms, 256 k-points) on 16 vCPUs (AMD EPYC), summing to 4.8 min.", "r²SCAN relaxation, 4 runs (spin-polarised): from 21 s (18 atoms, 196 k-points, 6 steps) to 69 s (36 atoms, 108 k-points, 6 steps) on 16 vCPUs (AMD EPYC), summing to 3.0 min.", "r²SCAN single point with band energies, 5 runs (18 atoms, 512 k-points, spin-polarised): from 16 s (bands at 14 k-points) to 70 s (bands at 371 k-points) on 16 vCPUs (AMD EPYC), summing to 2.9 min.", "Together these used 3.1 vCPU-hours."]}}